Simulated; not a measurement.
{"material": "amorphous Sc₀.₈Mg₀.₂O₁.₄ on 4H-SiC", "family": "amorphous insulators on GaN and silicon carbide", "design": {"channel": "4H-SiC", "host": "Sc", "guest": "Mg", "share": 0.2, "nitrogen": 0}, "what": "one periodic stack of partly crystallised Sc₀.₈Mg₀.₂O₁.₄ and 4H-SiC(0001), with two interfaces", "formula": "Mg9Sc36C120H24O75Si120", "method": "Quenched from the melt with the learned potential PET-MAD, and partly relaxed in r²SCAN with the channel's inner planes held. The barriers use this stack's line-up, HSE06 edges for the channel, and dielectric-dependent PBE0 edges for the vibrating glass. The channel is two mirrored halves, whose backs are capped with hydrogen and face each other across a gap.", "check_against_measurements": {"summary": "Barriers for holes were compared with 18 photoemission values from three groups, mostly of simple oxides on GaN. A change of insulator within one group's values was 0.63 eV off, against 1.03 eV for predicting no change, but among the metal oxides alone it was hardly better than predicting no change. Barriers for electrons failed the same check (1.6 eV off, no better than no change), and oxynitrides, the interface's own dipole and the other properties are unchecked.", "properties": {"barrier for holes": {"bar": "missed, with an error in a change of 0.63 eV, where 0.5 was allowed and predicting no change gives 1.03", "least_change_taken_as_resolved": "0.65 eV"}}, "failed": {"barrier for electrons": "an error in a change of 1.63 eV, against a bar of 0.50 and 1.60 for predicting no change"}}, "known_limit": "Against 12 measured cases on GaN and SiC, ten of this method's conduction edges were within about 0.8 eV, as often high as low. MgO's was about 3 eV too low, and that of an oxide of Al and Ti 1.5 eV too high. So a change in the barrier for electrons between insulators was no better than predicting none.", "caveats": ["By our own rule, a cell is partly crystallised if its cations' strongest Bragg peak is over half a perfect crystal's. Glassy ones have 0.15 to 0.4 of it, and some lie between.", "The hybrid's gaps of these glasses can miss those of real films by about 2 eV either way. Silica's is 9.9 eV against a measured 8.9 (Afanas'ev and Stesmans, 2000), and MgO's barriers on GaN are 2.3 eV for holes and 0.1 for electrons, against a measured 1.2 and 2.8 (Supardan and colleagues, 2019)."], "quench_ps": 13.8, "partly_crystallised": true, "strongest_bragg_peak_of_the_cations": 0.541, "barriers_ev": {"electrons": 0.681, "holes": 2.146}, "r2scan_gap_at_one_k_point_ev": 2.284, "largest_force_left_ev_angstrom": 0.049, "structure_from_learned_potential": {"lattice_angstrom": [[9.228, 5.328, 0.0], [-9.228, 5.328, 0.0], [0.0, 0.0, 46.104]], "sites_fractional": [["Si", 0.9992, 0.5002, 0.5952], ["Si", 0.1637, 0.8316, 0.5939], ["Si", 0.9996, 1.0, 0.5952], ["Si", 0.1655, 0.3337, 0.5951], ["Si", 0.3334, 0.6657, 0.5951], ["Si", 0.3325, 0.1694, 0.5949], ["Si", 0.4997, 0.5005, 0.5954], ["Si", 0.6656, 0.8331, 0.5941], ["Si", 0.4998, 0.9999, 0.5933], ["Si", 0.6667, 0.3335, 0.5952], ["Si", 0.8331, 0.6675, 0.5949], ["Si", 0.833, 0.1673, 0.5947], ["C", 0.166, 0.6657, 0.5813], ["C", 0.3316, 0.0, 0.5811], ["C", 0.1651, 0.1671, 0.5813], ["C", 0.3328, 0.4991, 0.5812], ["C", 0.4989, 0.8323, 0.5806], ["C", 0.5006, 0.3343, 0.5814], ["C", 0.6668, 0.6669, 0.581], ["C", 0.8332, 0.0007, 0.5811], ["C", 0.667, 0.1677, 0.5809], ["C", 0.8333, 0.5008, 0.5814], ["C", 0.9988, 0.8335, 0.5809], ["C", 0.9991, 0.3342, 0.5812], ["Si", 0.1664, 0.6662, 0.54], ["Si", 0.3328, 0.0, 0.5399], ["Si", 0.1663, 0.1668, 0.5401], ["Si", 0.3332, 0.4997, 0.5401], ["Si", 0.4996, 0.8328, 0.5397], ["Si", 0.5001, 0.3336, 0.5402], ["Si", 0.6667, 0.6666, 0.54], ["Si", 0.8334, 0.0002, 0.54], ["Si", 0.6669, 0.1671, 0.5398], ["Si", 0.8332, 0.5001, 0.5401], ["Si", 0.9996, 0.8334, 0.5399], ["Si", 0.9998, 0.3336, 0.5401], ["C", 0.1667, 0.5, 0.5262], ["C", 0.3333, 0.8333, 0.5262], ["C", 0.1667, 1.0, 0.5262], ["C", 0.3333, 0.3333, 0.5262], ["C", 0.5, 0.6667, 0.5262], ["C", 0.5, 0.1667, 0.5262], ["C", 0.6667, 0.5, 0.5262], ["C", 0.8333, 0.8333, 0.5262], ["C", 0.6667, 1.0, 0.5262], ["C", 0.8333, 0.3333, 0.5262], ["C", 0.0, 0.6667, 0.5262], ["C", 0.0, 0.1667, 0.5262], ["Si", 0.1667, 0.5, 0.4852], ["Si", 0.3333, 0.8333, 0.4852], ["Si", 0.1667, 1.0, 0.4852], ["Si", 0.3333, 0.3333, 0.4852], ["Si", 0.5, 0.6667, 0.4852], ["Si", 0.5, 0.1667, 0.4852], ["Si", 0.6667, 0.5, 0.4852], ["Si", 0.8333, 0.8333, 0.4852], ["Si", 0.6667, 1.0, 0.4852], ["Si", 0.8333, 0.3333, 0.4852], ["Si", 0.0, 0.6667, 0.4852], ["Si", 0.0, 0.1667, 0.4852], ["C", 0.1667, 0.6667, 0.4715], ["C", 0.3333, 0.0, 0.4715], ["C", 0.1667, 0.1667, 0.4715], ["C", 0.3333, 0.5, 0.4715], ["C", 0.5, 0.8333, 0.4715], ["C", 0.5, 0.3333, 0.4715], ["C", 0.6667, 0.6667, 0.4715], ["C", 0.8333, 0.0, 0.4715], ["C", 0.6667, 0.1667, 0.4715], ["C", 0.8333, 0.5, 0.4715], ["C", 0.0, 0.8333, 0.4715], ["C", 0.0, 0.3333, 0.4715], ["Si", 0.1667, 0.6667, 0.4305], ["Si", 0.3333, 0.0, 0.4305], ["Si", 0.1667, 0.1667, 0.4305], ["Si", 0.3333, 0.5, 0.4305], ["Si", 0.5, 0.8333, 0.4305], ["Si", 0.5, 0.3333, 0.4305], ["Si", 0.6667, 0.6667, 0.4305], ["Si", 0.8333, 0.0, 0.4305], ["Si", 0.6667, 0.1667, 0.4305], ["Si", 0.8333, 0.5, 0.4305], ["Si", 0.0, 0.8333, 0.4305], ["Si", 0.0, 0.3333, 0.4305], ["C", 1.0, 0.5, 0.417], ["C", 0.1667, 0.8333, 0.417], ["C", 0.0, 0.0, 0.417], ["C", 0.1667, 0.3333, 0.417], ["C", 0.3333, 0.6667, 0.417], ["C", 0.3333, 0.1667, 0.417], ["C", 0.5, 0.5, 0.417], ["C", 0.6667, 0.8333, 0.417], ["C", 0.5, 1.0, 0.417], ["C", 0.6667, 0.3333, 0.417], ["C", 0.8333, 0.6667, 0.417], ["C", 0.8333, 0.1667, 0.417], ["Si", 1.0, 0.5, 0.3759], ["Si", 0.1667, 0.8333, 0.3759], ["Si", 0.0, 0.0, 0.3759], ["Si", 0.1667, 0.3333, 0.3759], ["Si", 0.3333, 0.6667, 0.3759], ["Si", 0.3333, 0.1667, 0.3759], ["Si", 0.5, 0.5, 0.3759], ["Si", 0.6667, 0.8333, 0.3759], ["Si", 0.5, 1.0, 0.3759], ["Si", 0.6667, 0.3333, 0.3759], ["Si", 0.8333, 0.6667, 0.3759], ["Si", 0.8333, 0.1667, 0.3759], ["C", 0.1667, 0.6667, 0.3623], ["C", 0.3333, 0.0, 0.3623], ["C", 0.1667, 0.1667, 0.3623], ["C", 0.3333, 0.5, 0.3623], ["C", 0.5, 0.8333, 0.3623], ["C", 0.5, 0.3333, 0.3623], ["C", 0.6667, 0.6667, 0.3623], ["C", 0.8333, 0.0, 0.3623], ["C", 0.6667, 0.1667, 0.3623], ["C", 0.8333, 0.5, 0.3623], ["C", 0.0, 0.8333, 0.3623], ["C", 0.0, 0.3333, 0.3623], ["H", 0.1667, 0.6667, 0.3391], ["H", 0.3333, 0.0, 0.3391], ["H", 0.1667, 0.1667, 0.3391], ["H", 0.3333, 0.5, 0.3391], ["H", 0.5, 0.8333, 0.3391], ["H", 0.5, 0.3333, 0.3391], ["H", 0.6667, 0.6667, 0.3391], ["H", 0.8333, 0.0, 0.3391], ["H", 0.6667, 0.1667, 0.3391], ["H", 0.8333, 0.5, 0.3391], ["H", 0.0, 0.8333, 0.3391], ["H", 0.0, 0.3333, 0.3391], ["Si", 0.9988, 0.5036, 0.9995], ["Si", 0.1667, 0.8378, 0.9993], ["Si", 0.0001, 0.0032, 0.9988], ["Si", 0.168, 0.3363, 0.9991], ["Si", 0.3317, 0.6699, 0.0008], ["Si", 0.3314, 0.1678, 0.0001], ["Si", 0.4979, 0.5026, 0.0002], ["Si", 0.6669, 0.8373, 0.0007], ["Si", 0.5011, 0.0019, 0.0014], ["Si", 0.6679, 0.3376, 0.0006], ["Si", 0.8327, 0.6699, 0.9996], ["Si", 0.8358, 0.1736, 0.0001], ["C", 0.1647, 0.6699, 0.0133], ["C", 0.3335, 0.0024, 0.0136], ["C", 0.1658, 0.1682, 0.0133], ["C", 0.3327, 0.5021, 0.0138], ["C", 0.5006, 0.8356, 0.0145], ["C", 0.4992, 0.3356, 0.0132], ["C", 0.6659, 0.669, 0.0133], ["C", 0.8345, 0.0045, 0.0131], ["C", 0.6683, 0.1711, 0.014], ["C", 0.8329, 0.5036, 0.0137], ["C", 0.9991, 0.8365, 0.013], ["C", 0.0021, 0.3381, 0.0132], ["Si", 0.166, 0.6672, 0.0544], ["Si", 0.3329, 0.0001, 0.0546], ["Si", 0.1663, 0.1667, 0.0544], ["Si", 0.3331, 0.5, 0.0546], ["Si", 0.5002, 0.8336, 0.055], ["Si", 0.4998, 0.3337, 0.0545], ["Si", 0.6665, 0.667, 0.0546], ["Si", 0.8338, 0.0009, 0.0544], ["Si", 0.6672, 0.1675, 0.0548], ["Si", 0.8335, 0.5007, 0.0546], ["Si", 0.9999, 0.8339, 0.0542], ["Si", 0.0006, 0.3343, 0.0543], ["C", 0.1667, 0.5, 0.0681], ["C", 0.3333, 0.8333, 0.0681], ["C", 0.1667, 1.0, 0.0681], ["C", 0.3333, 0.3333, 0.0681], ["C", 0.5, 0.6667, 0.0681], ["C", 0.5, 0.1667, 0.0681], ["C", 0.6667, 0.5, 0.0681], ["C", 0.8333, 0.8333, 0.0681], ["C", 0.6667, 1.0, 0.0681], ["C", 0.8333, 0.3333, 0.0681], ["C", 0.0, 0.6667, 0.0681], ["C", 0.0, 0.1667, 0.0681], ["Si", 0.1667, 0.5, 0.1092], ["Si", 0.3333, 0.8333, 0.1092], ["Si", 0.1667, 1.0, 0.1092], ["Si", 0.3333, 0.3333, 0.1092], ["Si", 0.5, 0.6667, 0.1092], ["Si", 0.5, 0.1667, 0.1092], ["Si", 0.6667, 0.5, 0.1092], ["Si", 0.8333, 0.8333, 0.1092], ["Si", 0.6667, 1.0, 0.1092], ["Si", 0.8333, 0.3333, 0.1092], ["Si", 0.0, 0.6667, 0.1092], ["Si", 0.0, 0.1667, 0.1092], ["C", 0.1667, 0.6667, 0.1229], ["C", 0.3333, 0.0, 0.1229], ["C", 0.1667, 0.1667, 0.1229], ["C", 0.3333, 0.5, 0.1229], ["C", 0.5, 0.8333, 0.1229], ["C", 0.5, 0.3333, 0.1229], ["C", 0.6667, 0.6667, 0.1229], ["C", 0.8333, 0.0, 0.1229], ["C", 0.6667, 0.1667, 0.1229], ["C", 0.8333, 0.5, 0.1229], ["C", 0.0, 0.8333, 0.1229], ["C", 0.0, 0.3333, 0.1229], ["Si", 0.1667, 0.6667, 0.1638], ["Si", 0.3333, 0.0, 0.1638], ["Si", 0.1667, 0.1667, 0.1638], ["Si", 0.3333, 0.5, 0.1638], ["Si", 0.5, 0.8333, 0.1638], ["Si", 0.5, 0.3333, 0.1638], ["Si", 0.6667, 0.6667, 0.1638], ["Si", 0.8333, 0.0, 0.1638], ["Si", 0.6667, 0.1667, 0.1638], ["Si", 0.8333, 0.5, 0.1638], ["Si", 0.0, 0.8333, 0.1638], ["Si", 0.0, 0.3333, 0.1638], ["C", 1.0, 0.5, 0.1774], ["C", 0.1667, 0.8333, 0.1774], ["C", 0.0, 0.0, 0.1774], ["C", 0.1667, 0.3333, 0.1774], ["C", 0.3333, 0.6667, 0.1774], ["C", 0.3333, 0.1667, 0.1774], ["C", 0.5, 0.5, 0.1774], ["C", 0.6667, 0.8333, 0.1774], ["C", 0.5, 1.0, 0.1774], ["C", 0.6667, 0.3333, 0.1774], ["C", 0.8333, 0.6667, 0.1774], ["C", 0.8333, 0.1667, 0.1774], ["Si", 1.0, 0.5, 0.2184], ["Si", 0.1667, 0.8333, 0.2184], ["Si", 0.0, 0.0, 0.2184], ["Si", 0.1667, 0.3333, 0.2184], ["Si", 0.3333, 0.6667, 0.2184], ["Si", 0.3333, 0.1667, 0.2184], ["Si", 0.5, 0.5, 0.2184], ["Si", 0.6667, 0.8333, 0.2184], ["Si", 0.5, 1.0, 0.2184], ["Si", 0.6667, 0.3333, 0.2184], ["Si", 0.8333, 0.6667, 0.2184], ["Si", 0.8333, 0.1667, 0.2184], ["C", 0.1667, 0.6667, 0.2321], ["C", 0.3333, 0.0, 0.2321], ["C", 0.1667, 0.1667, 0.2321], ["C", 0.3333, 0.5, 0.2321], ["C", 0.5, 0.8333, 0.2321], ["C", 0.5, 0.3333, 0.2321], ["C", 0.6667, 0.6667, 0.2321], ["C", 0.8333, 0.0, 0.2321], ["C", 0.6667, 0.1667, 0.2321], ["C", 0.8333, 0.5, 0.2321], ["C", 0.0, 0.8333, 0.2321], ["C", 0.0, 0.3333, 0.2321], ["H", 0.1667, 0.6667, 0.2553], ["H", 0.3333, 0.0, 0.2553], ["H", 0.1667, 0.1667, 0.2553], ["H", 0.3333, 0.5, 0.2553], ["H", 0.5, 0.8333, 0.2553], ["H", 0.5, 0.3333, 0.2553], ["H", 0.6667, 0.6667, 0.2553], ["H", 0.8333, 0.0, 0.2553], ["H", 0.6667, 0.1667, 0.2553], ["H", 0.8333, 0.5, 0.2553], ["H", 0.0, 0.8333, 0.2553], ["H", 0.0, 0.3333, 0.2553], ["Sc", 0.6956, 0.0153, 0.8832], ["Sc", 0.1624, 0.9378, 0.7215], ["O", 0.528, 0.8424, 0.6821], ["O", 0.1451, 0.6463, 0.6837], ["O", 0.5072, 0.5076, 0.6307], ["O", 0.9983, 0.0056, 0.9629], ["O", 0.4964, 0.5048, 0.9639], ["O", 0.4945, 0.329, 0.6899], ["O", 0.1718, 0.33, 0.964], ["O", 0.5206, 0.9697, 0.7317], ["O", 0.3327, 0.1662, 0.9641], ["Sc", 0.4852, 0.6819, 0.9411], ["O", 0.7518, 0.876, 0.7943], ["Sc", 0.4577, 0.9904, 0.7698], ["O", 0.0103, 0.4318, 0.7429], ["O", 0.6675, 0.8404, 0.9647], ["Sc", 0.504, 0.1982, 0.881], ["O", 0.8292, 0.1666, 0.6306], ["O", 0.6677, 0.6588, 0.6762], ["O", 0.8944, 0.7066, 0.838], ["O", 0.3537, 0.0266, 0.9076], ["O", 0.4459, 0.3104, 0.7842], ["Sc", 0.0438, 0.2707, 0.7198], ["O", 0.3401, 0.5419, 0.6846], ["O", 0.5066, 0.3284, 0.9158], ["Sc", 0.9338, 0.5683, 0.8146], ["O", 0.8312, 0.5136, 0.9133], ["Mg", 0.8329, 0.8469, 0.9345], ["Sc", 0.6913, 0.9839, 0.7085], ["O", 0.8284, 0.6689, 0.9638], ["Sc", 0.8214, 0.3185, 0.6605], ["Sc", 0.3326, 0.0023, 0.648], ["Sc", 0.8769, 0.9757, 0.7622], ["O", 0.1596, 0.8288, 0.63], ["O", 0.6704, 0.1472, 0.6837], ["Sc", 0.6387, 0.4521, 0.7622], ["O", 0.6386, 0.1337, 0.7898], ["O", 0.1623, 0.6764, 0.9099], ["Mg", 0.3328, 0.3456, 0.9357], ["Sc", 0.4669, 0.4353, 0.8172], ["O", 0.6764, 0.3396, 0.631], ["O", 0.5125, 0.0095, 0.9661], ["O", 0.7811, 0.4151, 0.7906], ["O", 0.6557, 0.6742, 0.9155], ["O", 0.0018, 0.3443, 0.9114], ["O", 0.4441, 0.8231, 0.7925], ["Mg", 0.3438, 0.8389, 0.8971], ["O", 0.1268, 0.5936, 0.8028], ["O", 0.9932, 0.9952, 0.6308], ["O", 0.0745, 0.0204, 0.753], ["O", 0.2241, 0.3494, 0.7461], ["Sc", 0.7571, 0.6907, 0.7148], ["O", 0.1553, 0.3321, 0.6307], ["Mg", 0.8329, 0.5772, 0.8724], ["O", 0.9769, 0.7898, 0.6942], ["Sc", 0.6316, 0.4673, 0.6591], ["Sc", 0.0112, 0.1835, 0.9344], ["O", 0.4997, 0.9994, 0.6289], ["O", 0.8378, 0.4295, 0.8471], ["Sc", 0.3471, 0.7681, 0.7077], ["Sc", 0.0168, 0.6805, 0.9367], ["O", 0.3226, 0.9783, 0.6901], ["O", 0.5282, 0.8535, 0.9101], ["O", 0.632, 0.5949, 0.7943], ["Sc", 0.0002, 0.6766, 0.6587], ["O", 0.1622, 0.8455, 0.9639], ["Sc", 0.0316, 0.1607, 0.6596], ["O", 0.6088, 0.1134, 0.8589], ["O", 0.1641, 0.2136, 0.6946], ["O", 0.6574, 0.2974, 0.7379], ["O", 0.5745, 0.5764, 0.851], ["O", 0.6853, 0.8583, 0.8594], ["O", 0.9837, 0.5035, 0.964], ["O", 0.0004, 0.3281, 0.68], ["O", 0.5038, 0.2871, 0.8437], ["O", 0.3325, 0.6781, 0.8651], ["Sc", 0.2095, 0.5195, 0.7654], ["O", 0.8395, 0.6732, 0.6309], ["Sc", 0.4982, 0.159, 0.9417], ["Sc", 0.3742, 0.4099, 0.7082], ["O", 0.8267, 0.0201, 0.9162], ["Sc", 0.7382, 0.7516, 0.8276], ["Mg", 0.8234, 0.8354, 0.6537], ["O", 0.6617, 0.1689, 0.9165], ["Sc", 0.1813, 0.5176, 0.8957], ["O", 0.1728, 0.178, 0.9158], ["Mg", 0.5025, 0.6733, 0.6563], ["Sc", 0.3212, 0.6793, 0.8207], ["Sc", 0.1771, 0.5051, 0.6578], ["Mg", 0.6553, 0.9955, 0.6513], ["O", 0.8559, 0.1336, 0.7416], ["O", 0.6632, 0.8341, 0.6298], ["O", 0.8337, 0.4972, 0.6805], ["Sc", 0.5301, 0.6789, 0.8801], ["O", 0.6676, 0.3398, 0.9644], ["Sc", 0.5089, 0.1578, 0.7094], ["O", 0.841, 0.0029, 0.6785], ["O", 0.3573, 0.5251, 0.9116], ["O", 0.1745, 0.7683, 0.7356], ["Sc", 0.7913, 0.2737, 0.7608], ["Mg", 0.2692, 0.1949, 0.7615], ["Sc", 0.8418, 0.3449, 0.9338], ["O", 0.7187, 0.8363, 0.7359], ["O", 0.8398, 0.609, 0.7431], ["Sc", 0.5543, 0.7087, 0.7678], ["O", 0.8378, 0.1814, 0.9642], ["O", 0.0004, 0.5028, 0.6315], ["Sc", 0.9916, 0.5949, 0.7202], ["O", 0.3376, 0.6749, 0.966], ["O", 0.3344, 0.6571, 0.6304], ["O", 0.3301, 0.1654, 0.6301], ["O", 0.5541, 0.5446, 0.7359], ["O", 0.9969, 0.8338, 0.9162], ["Mg", 0.6697, 0.0082, 0.9428], ["Sc", 0.1677, 0.0047, 0.9315], ["Sc", 0.6632, 0.2613, 0.8251], ["O", 0.3461, 0.5269, 0.8008], ["O", 0.371, 0.661, 0.7426], ["O", 0.3524, 0.0841, 0.7439], ["Sc", 0.6627, 0.5114, 0.9355]]}, "structure_after_r2scan": {"lattice_angstrom": [[9.228, 5.328, 0.0], [-9.228, 5.328, 0.0], [0.0, 0.0, 46.104]], "sites_fractional": [["Si", 0.0006, 0.4986, 0.595], ["Si", 0.1651, 0.8303, 0.5937], ["Si", 0.0002, 0.9983, 0.5949], ["Si", 0.1662, 0.3317, 0.595], ["Si", 0.3348, 0.664, 0.5951], ["Si", 0.3333, 0.1675, 0.5948], ["Si", 0.5011, 0.499, 0.5951], ["Si", 0.6664, 0.8314, 0.5942], ["Si", 0.5015, 0.9984, 0.5933], ["Si", 0.6682, 0.3319, 0.5949], ["Si", 0.8343, 0.6658, 0.5947], ["Si", 0.8342, 0.1657, 0.5946], ["C", 0.1674, 0.6647, 0.5814], ["C", 0.3331, 0.9987, 0.5811], ["C", 0.1661, 0.1656, 0.5813], ["C", 0.3337, 0.4976, 0.5812], ["C", 0.4999, 0.831, 0.5807], ["C", 0.5015, 0.3326, 0.5814], ["C", 0.6679, 0.6658, 0.581], ["C", 0.8337, 0.999, 0.5811], ["C", 0.6679, 0.1661, 0.5808], ["C", 0.8345, 0.4994, 0.5813], ["C", 1.0, 0.8322, 0.5809], ["C", 0.0001, 0.3328, 0.5812], ["Si", 0.1667, 0.666, 0.5401], ["Si", 0.3331, 0.9997, 0.5399], ["Si", 0.1665, 0.1666, 0.5401], ["Si", 0.3333, 0.4993, 0.5402], ["Si", 0.4998, 0.8325, 0.5398], ["Si", 0.5002, 0.3332, 0.5402], ["Si", 0.6669, 0.6664, 0.54], ["Si", 0.8334, 0.9999, 0.54], ["Si", 0.667, 0.1668, 0.5399], ["Si", 0.8335, 0.4999, 0.5401], ["Si", 0.9997, 0.8331, 0.5399], ["Si", 0.9999, 0.3333, 0.5401], ["C", 0.1667, 0.5, 0.5262], ["C", 0.3333, 0.8333, 0.5262], ["C", 0.1667, 1.0, 0.5262], ["C", 0.3333, 0.3333, 0.5262], ["C", 0.5, 0.6667, 0.5262], ["C", 0.5, 0.1667, 0.5262], ["C", 0.6667, 0.5, 0.5262], ["C", 0.8333, 0.8333, 0.5262], ["C", 0.6667, 1.0, 0.5262], ["C", 0.8333, 0.3333, 0.5262], ["C", 0.0, 0.6667, 0.5262], ["C", 0.0, 0.1667, 0.5262], ["Si", 0.1667, 0.5, 0.4852], ["Si", 0.3333, 0.8333, 0.4852], ["Si", 0.1667, 1.0, 0.4852], ["Si", 0.3333, 0.3333, 0.4852], ["Si", 0.5, 0.6667, 0.4852], ["Si", 0.5, 0.1667, 0.4852], ["Si", 0.6667, 0.5, 0.4852], ["Si", 0.8333, 0.8333, 0.4852], ["Si", 0.6667, 1.0, 0.4852], ["Si", 0.8333, 0.3333, 0.4852], ["Si", 0.0, 0.6667, 0.4852], ["Si", 0.0, 0.1667, 0.4852], ["C", 0.1667, 0.6667, 0.4715], ["C", 0.3333, 0.0, 0.4715], ["C", 0.1667, 0.1667, 0.4715], ["C", 0.3333, 0.5, 0.4715], ["C", 0.5, 0.8333, 0.4715], ["C", 0.5, 0.3333, 0.4715], ["C", 0.6667, 0.6667, 0.4715], ["C", 0.8333, 0.0, 0.4715], ["C", 0.6667, 0.1667, 0.4715], ["C", 0.8333, 0.5, 0.4715], ["C", 0.0, 0.8333, 0.4715], ["C", 0.0, 0.3333, 0.4715], ["Si", 0.1667, 0.6667, 0.4305], ["Si", 0.3333, 0.0, 0.4305], ["Si", 0.1667, 0.1667, 0.4305], ["Si", 0.3333, 0.5, 0.4305], ["Si", 0.5, 0.8333, 0.4305], ["Si", 0.5, 0.3333, 0.4305], ["Si", 0.6667, 0.6667, 0.4305], ["Si", 0.8333, 0.0, 0.4305], ["Si", 0.6667, 0.1667, 0.4305], ["Si", 0.8333, 0.5, 0.4305], ["Si", 0.0, 0.8333, 0.4305], ["Si", 0.0, 0.3333, 0.4305], ["C", 1.0, 0.5, 0.417], ["C", 0.1667, 0.8333, 0.417], ["C", 0.0, 0.0, 0.417], ["C", 0.1667, 0.3333, 0.417], ["C", 0.3333, 0.6667, 0.417], ["C", 0.3333, 0.1667, 0.417], ["C", 0.5, 0.5, 0.417], ["C", 0.6667, 0.8333, 0.417], ["C", 0.5, 1.0, 0.417], ["C", 0.6667, 0.3333, 0.417], ["C", 0.8333, 0.6667, 0.417], ["C", 0.8333, 0.1667, 0.417], ["Si", 1.0, 0.5, 0.3759], ["Si", 0.1667, 0.8333, 0.3759], ["Si", 0.0, 0.0, 0.3759], ["Si", 0.1667, 0.3333, 0.3759], ["Si", 0.3333, 0.6667, 0.3759], ["Si", 0.3333, 0.1667, 0.3759], ["Si", 0.5, 0.5, 0.3759], ["Si", 0.6667, 0.8333, 0.3759], ["Si", 0.5, 1.0, 0.3759], ["Si", 0.6667, 0.3333, 0.3759], ["Si", 0.8333, 0.6667, 0.3759], ["Si", 0.8333, 0.1667, 0.3759], ["C", 0.1667, 0.6667, 0.3623], ["C", 0.3333, 0.0, 0.3623], ["C", 0.1667, 0.1667, 0.3623], ["C", 0.3333, 0.5, 0.3623], ["C", 0.5, 0.8333, 0.3623], ["C", 0.5, 0.3333, 0.3623], ["C", 0.6667, 0.6667, 0.3623], ["C", 0.8333, 0.0, 0.3623], ["C", 0.6667, 0.1667, 0.3623], ["C", 0.8333, 0.5, 0.3623], ["C", 0.0, 0.8333, 0.3623], ["C", 0.0, 0.3333, 0.3623], ["H", 0.1667, 0.6667, 0.3391], ["H", 0.3333, 0.0, 0.3391], ["H", 0.1667, 0.1667, 0.3391], ["H", 0.3333, 0.5, 0.3391], ["H", 0.5, 0.8333, 0.3391], ["H", 0.5, 0.3333, 0.3391], ["H", 0.6667, 0.6667, 0.3391], ["H", 0.8333, 0.0, 0.3391], ["H", 0.6667, 0.1667, 0.3391], ["H", 0.8333, 0.5, 0.3391], ["H", 0.0, 0.8333, 0.3391], ["H", 0.0, 0.3333, 0.3391], ["Si", 0.9984, 0.5008, 0.9997], ["Si", 0.1664, 0.8357, 0.9992], ["Si", 0.9994, 0.0007, 0.9986], ["Si", 0.1673, 0.3339, 0.999], ["Si", 0.3305, 0.6678, 0.0003], ["Si", 0.3303, 0.1655, 0.9998], ["Si", 0.4969, 0.5001, 0.9997], ["Si", 0.6655, 0.8343, 0.0004], ["Si", 0.5002, 0.9996, 0.0012], ["Si", 0.6668, 0.3352, 0.0003], ["Si", 0.8319, 0.6674, 0.9994], ["Si", 0.8348, 0.1707, 0.0001], ["C", 0.1642, 0.6681, 0.0132], ["C", 0.3328, 0.0006, 0.0134], ["C", 0.1651, 0.1661, 0.0131], ["C", 0.332, 0.5005, 0.0134], ["C", 0.4993, 0.8333, 0.0142], ["C", 0.4983, 0.3335, 0.0128], ["C", 0.6652, 0.6666, 0.013], ["C", 0.8334, 0.0018, 0.0128], ["C", 0.6674, 0.1689, 0.0138], ["C", 0.8322, 0.5014, 0.0135], ["C", 0.9987, 0.8343, 0.0128], ["C", 0.0014, 0.3357, 0.0131], ["Si", 0.166, 0.6669, 0.0543], ["Si", 0.3328, 0.9998, 0.0545], ["Si", 0.1662, 0.1662, 0.0542], ["Si", 0.333, 0.4998, 0.0544], ["Si", 0.4999, 0.8331, 0.0548], ["Si", 0.4995, 0.3333, 0.0543], ["Si", 0.6663, 0.6664, 0.0544], ["Si", 0.8336, 0.0004, 0.0543], ["Si", 0.6671, 0.1673, 0.0547], ["Si", 0.8331, 0.5003, 0.0545], ["Si", 0.9997, 0.8335, 0.0541], ["Si", 0.0005, 0.3339, 0.0543], ["C", 0.1667, 0.5, 0.0681], ["C", 0.3333, 0.8333, 0.0681], ["C", 0.1667, 1.0, 0.0681], ["C", 0.3333, 0.3333, 0.0681], ["C", 0.5, 0.6667, 0.0681], ["C", 0.5, 0.1667, 0.0681], ["C", 0.6667, 0.5, 0.0681], ["C", 0.8333, 0.8333, 0.0681], ["C", 0.6667, 1.0, 0.0681], ["C", 0.8333, 0.3333, 0.0681], ["C", 0.0, 0.6667, 0.0681], ["C", 0.0, 0.1667, 0.0681], ["Si", 0.1667, 0.5, 0.1092], ["Si", 0.3333, 0.8333, 0.1092], ["Si", 0.1667, 1.0, 0.1092], ["Si", 0.3333, 0.3333, 0.1092], ["Si", 0.5, 0.6667, 0.1092], ["Si", 0.5, 0.1667, 0.1092], ["Si", 0.6667, 0.5, 0.1092], ["Si", 0.8333, 0.8333, 0.1092], ["Si", 0.6667, 1.0, 0.1092], ["Si", 0.8333, 0.3333, 0.1092], ["Si", 0.0, 0.6667, 0.1092], ["Si", 0.0, 0.1667, 0.1092], ["C", 0.1667, 0.6667, 0.1229], ["C", 0.3333, 0.0, 0.1229], ["C", 0.1667, 0.1667, 0.1229], ["C", 0.3333, 0.5, 0.1229], ["C", 0.5, 0.8333, 0.1229], ["C", 0.5, 0.3333, 0.1229], ["C", 0.6667, 0.6667, 0.1229], ["C", 0.8333, 0.0, 0.1229], ["C", 0.6667, 0.1667, 0.1229], ["C", 0.8333, 0.5, 0.1229], ["C", 0.0, 0.8333, 0.1229], ["C", 0.0, 0.3333, 0.1229], ["Si", 0.1667, 0.6667, 0.1638], ["Si", 0.3333, 0.0, 0.1638], ["Si", 0.1667, 0.1667, 0.1638], ["Si", 0.3333, 0.5, 0.1638], ["Si", 0.5, 0.8333, 0.1638], ["Si", 0.5, 0.3333, 0.1638], ["Si", 0.6667, 0.6667, 0.1638], ["Si", 0.8333, 0.0, 0.1638], ["Si", 0.6667, 0.1667, 0.1638], ["Si", 0.8333, 0.5, 0.1638], ["Si", 0.0, 0.8333, 0.1638], ["Si", 0.0, 0.3333, 0.1638], ["C", 1.0, 0.5, 0.1774], ["C", 0.1667, 0.8333, 0.1774], ["C", 0.0, 0.0, 0.1774], ["C", 0.1667, 0.3333, 0.1774], ["C", 0.3333, 0.6667, 0.1774], ["C", 0.3333, 0.1667, 0.1774], ["C", 0.5, 0.5, 0.1774], ["C", 0.6667, 0.8333, 0.1774], ["C", 0.5, 1.0, 0.1774], ["C", 0.6667, 0.3333, 0.1774], ["C", 0.8333, 0.6667, 0.1774], ["C", 0.8333, 0.1667, 0.1774], ["Si", 1.0, 0.5, 0.2184], ["Si", 0.1667, 0.8333, 0.2184], ["Si", 0.0, 0.0, 0.2184], ["Si", 0.1667, 0.3333, 0.2184], ["Si", 0.3333, 0.6667, 0.2184], ["Si", 0.3333, 0.1667, 0.2184], ["Si", 0.5, 0.5, 0.2184], ["Si", 0.6667, 0.8333, 0.2184], ["Si", 0.5, 1.0, 0.2184], ["Si", 0.6667, 0.3333, 0.2184], ["Si", 0.8333, 0.6667, 0.2184], ["Si", 0.8333, 0.1667, 0.2184], ["C", 0.1667, 0.6667, 0.2321], ["C", 0.3333, 0.0, 0.2321], ["C", 0.1667, 0.1667, 0.2321], ["C", 0.3333, 0.5, 0.2321], ["C", 0.5, 0.8333, 0.2321], ["C", 0.5, 0.3333, 0.2321], ["C", 0.6667, 0.6667, 0.2321], ["C", 0.8333, 0.0, 0.2321], ["C", 0.6667, 0.1667, 0.2321], ["C", 0.8333, 0.5, 0.2321], ["C", 0.0, 0.8333, 0.2321], ["C", 0.0, 0.3333, 0.2321], ["H", 0.1667, 0.6667, 0.2553], ["H", 0.3333, 0.0, 0.2553], ["H", 0.1667, 0.1667, 0.2553], ["H", 0.3333, 0.5, 0.2553], ["H", 0.5, 0.8333, 0.2553], ["H", 0.5, 0.3333, 0.2553], ["H", 0.6667, 0.6667, 0.2553], ["H", 0.8333, 0.0, 0.2553], ["H", 0.6667, 0.1667, 0.2553], ["H", 0.8333, 0.5, 0.2553], ["H", 0.0, 0.8333, 0.2553], ["H", 0.0, 0.3333, 0.2553], ["Sc", 0.6981, 0.0055, 0.884], ["Sc", 0.1629, 0.9429, 0.7209], ["O", 0.5283, 0.8395, 0.6834], ["O", 0.1519, 0.6455, 0.6836], ["O", 0.5108, 0.5054, 0.6304], ["O", 0.998, 0.0009, 0.9625], ["O", 0.4944, 0.501, 0.9632], ["O", 0.5068, 0.3254, 0.6892], ["O", 0.1702, 0.3258, 0.9637], ["O", 0.5231, 0.9747, 0.7335], ["O", 0.33, 0.1617, 0.9636], ["Sc", 0.4808, 0.6757, 0.9407], ["O", 0.736, 0.8486, 0.7937], ["Sc", 0.4851, 0.0483, 0.7716], ["O", 0.0259, 0.4329, 0.7423], ["O", 0.6635, 0.8349, 0.9644], ["Sc", 0.5228, 0.2007, 0.8812], ["O", 0.8314, 0.1646, 0.6306], ["O", 0.6715, 0.6561, 0.6763], ["O", 0.9106, 0.7098, 0.8397], ["O", 0.3545, 0.0221, 0.9064], ["O", 0.4493, 0.2895, 0.7853], ["Sc", 0.0514, 0.2671, 0.7201], ["O", 0.343, 0.5192, 0.6834], ["O", 0.5051, 0.3237, 0.9152], ["Sc", 0.9631, 0.5815, 0.815], ["O", 0.8335, 0.5089, 0.9141], ["Mg", 0.8297, 0.8391, 0.9348], ["Sc", 0.6932, 0.9799, 0.7096], ["O", 0.8288, 0.6659, 0.9633], ["Sc", 0.8267, 0.3162, 0.6602], ["Sc", 0.3358, 0.9996, 0.648], ["Sc", 0.8736, 0.9683, 0.7634], ["O", 0.1627, 0.8281, 0.6299], ["O", 0.6766, 0.1456, 0.684], ["Sc", 0.6526, 0.4423, 0.7629], ["O", 0.6845, 0.1464, 0.7934], ["O", 0.1325, 0.6661, 0.9026], ["Mg", 0.3298, 0.3409, 0.9353], ["Sc", 0.4836, 0.4287, 0.8173], ["O", 0.68, 0.3369, 0.6307], ["O", 0.51, 0.0057, 0.9658], ["O", 0.8088, 0.4256, 0.7921], ["O", 0.6486, 0.6686, 0.9155], ["O", 0.0014, 0.3394, 0.9111], ["O", 0.3981, 0.8909, 0.7996], ["Mg", 0.3354, 0.8297, 0.8959], ["O", 0.1476, 0.5901, 0.8016], ["O", 0.9935, 0.9928, 0.6306], ["O", 0.0724, 0.0159, 0.7547], ["O", 0.2343, 0.3483, 0.7464], ["Sc", 0.7674, 0.6841, 0.7138], ["O", 0.1551, 0.3283, 0.6306], ["Mg", 0.9238, 0.6147, 0.8767], ["O", 0.98, 0.791, 0.6932], ["Sc", 0.638, 0.4676, 0.6578], ["Sc", 0.0107, 0.179, 0.9349], ["O", 0.5023, 0.9978, 0.6291], ["O", 0.9017, 0.4511, 0.8489], ["Sc", 0.3554, 0.7898, 0.7105], ["Sc", 0.0151, 0.6748, 0.9382], ["O", 0.329, 0.9737, 0.6904], ["O", 0.5227, 0.8474, 0.9095], ["O", 0.6518, 0.5755, 0.7952], ["Sc", 0.0053, 0.6746, 0.6582], ["O", 0.1623, 0.8416, 0.9634], ["Sc", 0.0321, 0.1565, 0.6593], ["O", 0.6401, 0.1263, 0.8604], ["O", 0.1646, 0.1982, 0.6954], ["O", 0.6534, 0.2696, 0.7429], ["O", 0.5617, 0.5731, 0.8497], ["O", 0.687, 0.8515, 0.8593], ["O", 0.9856, 0.5002, 0.9641], ["O", 0.006, 0.3239, 0.6803], ["O", 0.5475, 0.304, 0.8439], ["O", 0.3327, 0.6807, 0.8635], ["Sc", 0.2269, 0.5249, 0.7655], ["O", 0.8409, 0.6692, 0.6308], ["Sc", 0.4953, 0.1543, 0.9415], ["Sc", 0.3768, 0.3919, 0.7076], ["O", 0.8258, 0.013, 0.9168], ["Sc", 0.7411, 0.7381, 0.8292], ["Mg", 0.8256, 0.833, 0.6537], ["O", 0.6603, 0.1654, 0.9167], ["Sc", 0.1697, 0.5085, 0.8919], ["O", 0.1699, 0.1719, 0.9151], ["Mg", 0.5042, 0.6693, 0.6569], ["Sc", 0.3434, 0.7116, 0.8188], ["Sc", 0.1836, 0.5031, 0.658], ["Mg", 0.6584, 0.9928, 0.6519], ["O", 0.8641, 0.1309, 0.7421], ["O", 0.664, 0.8312, 0.63], ["O", 0.84, 0.4963, 0.6802], ["Sc", 0.5231, 0.6733, 0.8797], ["O", 0.6659, 0.336, 0.9639], ["Sc", 0.5162, 0.1556, 0.709], ["O", 0.8396, 0.0006, 0.6783], ["O", 0.346, 0.5223, 0.9102], ["O", 0.1734, 0.7725, 0.7346], ["Sc", 0.8174, 0.2806, 0.763], ["Mg", 0.2685, 0.1912, 0.7627], ["Sc", 0.8416, 0.3403, 0.9342], ["O", 0.7306, 0.8306, 0.7351], ["O", 0.8409, 0.5894, 0.7412], ["Sc", 0.5643, 0.6822, 0.7659], ["O", 0.8371, 0.1773, 0.964], ["O", 0.0033, 0.5006, 0.6315], ["Sc", 0.0036, 0.5912, 0.7193], ["O", 0.333, 0.6719, 0.9653], ["O", 0.3366, 0.655, 0.6306], ["O", 0.3309, 0.1609, 0.6301], ["O", 0.5612, 0.532, 0.7368], ["O", 0.9941, 0.8247, 0.9152], ["Mg", 0.6675, 0.0038, 0.9432], ["Sc", 0.1663, 0.9994, 0.9307], ["Sc", 0.7118, 0.2764, 0.8283], ["O", 0.3931, 0.5691, 0.7971], ["O", 0.3869, 0.6739, 0.7437], ["O", 0.3537, 0.0976, 0.7407], ["Sc", 0.6618, 0.5071, 0.9344]]}, "definitions": "The barrier for holes is the channel's valence edge less the insulator's, and that for electrons is the insulator's conduction edge less the channel's. By our own rule, the glass's valence edge passes over one filled level for every 20 anions, which in oxides usually puts it 0.2 to 0.7 eV under the highest, and with nitrogen can put it further. Its conduction edge passes over up to as many empty levels that are spread over fewer than ten atoms.", "run_times": ["r²SCAN and HSE06 on the channel's crystal (8 atoms): 8 s on 16 vCPUs (Intel Xeon).", "melt, quench and vibrations of the glass with PET-MAD, 6 runs (108 atoms): 2,223 to 2,341 s each on 4 vCPUs (AMD EPYC).", "r²SCAN relaxation of the glass in the DFT code, 6 runs (108 atoms): 92 to 402 s each on 16 vCPUs (AMD EPYC, Intel Xeon).", "levels of the glass in the DFT code, once with HSE06 and twice with dielectric-dependent PBE0, 6 runs (108 atoms): 255 to 355 s each on 16 vCPUs (AMD EPYC).", "melt and quench of the insulator on the channel with PET-MAD, 10 runs (288 atoms): 743 to 9,118 s each on 16 vCPUs (AMD EPYC, Intel Xeon).", "r²SCAN relaxation of the stack in the DFT code, 10 runs (384 atoms): 229 to 581 s each on 16 vCPUs (AMD EPYC, Intel Xeon)."]}